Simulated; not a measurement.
{"formula": "MoSe2", "space_group": "R3m", "property": "point defect", "of": {"defect": "Re on Mo's site"}, "method": {"name": "HSE06 supercell at one k-point, with the atoms held where r²SCAN+rVV10 left them after a search in PBEsol, and corrected for its size", "program": "VASP 6.6.1, with our DFT code for the band gap and the permittivities, our DFT code for the step to the valence-band top, and pydefect 0.10.1 for the correction", "known_error": "Twenty donors' levels were 0.13 eV from measured ones on average, but the eight deeper than 0.1 eV were 0.3 off and the worst 1.2. Any check of this hybrid's levels against measurement, here or in the notes, used r²SCAN's step from the supercell's highest filled level to the valence-band top. None was repeated with the hybrid's own step, which is used here. That step is calculated in our DFT code, and is taken to be the same in VASP."}, "notes": ["Charges from +3 to −1 were calculated, in a supercell of 48 atoms whose images lie 10.1 Å apart. There, at one mean-value k-point, away from Γ, VASP relaxed 15 defect structures with PBEsol, and then, with r²SCAN+rVV10, the best at each charge that the defect held. A relaxation stops, often at its first step in the second functional, once it is predicted to gain under 4 meV more in the first or 8 meV in the second, and that gain is counted. One that runs out of steps may have up to 50 meV left. The size correction (after Kumagai and Oba) uses a static permittivity of 6.9 to 16.4 by axis.", "Where Re has a partly filled d or f shell, its levels are less sure, since its structures and spins are r²SCAN's, and a hybrid too can misplace such a shell.", "Only the nearest neighbours are listed, so longer bonds may be left out."], "caution": "Some of these results are doubtful; see the notes after them.", "values": {"host_band_gap_eV": 1.41, "stable_charges": [1, 0], "further_charges_may_be_stable": true, "transition_levels": [{"charges": "+1/0", "above_valence_band_eV": null, "below_conduction_band_eV": null}]}, "structure": {"cell": {"a": 3.308, "c": 19.602}, "sites": [["Mo", "3a", 0, 0, 0], ["Se", "3a", 0, 0, 0.2489], ["Se", "3a", 0, 0, 0.4178]], "relaxed_in": "r²SCAN+rVV10", "starting_structure": "a calculated one from the Open Quantum Materials Database"}, "ground_state": {"method": "r²SCAN+rVV10", "program": "our DFT code", "energy_above_hull_meV_per_atom": 0, "magnetic_order": "none"}, "notes_on_the_results": {"notes": ["VASP then ran HSE06 on three of the defect's structures and on the perfect cell, with the atoms held. Those are the states that were stable in r²SCAN or might become so, and the hybrid hasn't tested any other charge. The valence-band top is the perfect cell's highest level, moved by HSE06's own step from its k-point to the true top, and the gap of 1.4 eV is HSE06's by our DFT code. The step from the perfect cell's highest filled level to the valence-band top is 0.47 eV, by two HSE06 runs in our DFT code on r²SCAN+rVV10's structures: the perfect supercell at its one k-point, and the crystal's own cell on a k-mesh. Having only one k-point shifts that level, usually downwards through the exact exchange, and counting the step from it cancels that error.", "A carrier is widely spread in the hybrid. In so small a cell its exchange with itself and the size correction then make its level too deep, so that isn't settled.", "A charge of −1 isn't counted, since its last carriers are probably the band's own, which only so small a cell holds near the defect.", "As the Fermi level rises through the gap, the defect's charge seems to go from +1 to 0, then −1. (+1/0) isn't settled, and came out 1.15 eV above the valence-band top and 0.26 eV below the conduction-band bottom. (0/−1) isn't settled, and came out 1.30 eV above the valence-band top and 0.11 eV below the conduction-band bottom.", "Counting from the valence-band top, the study from r²SCAN+rVV10's energies, in the same gap, has (+1/0) at 1.24 eV.", "At a charge of +1, it has 6 Se at 2.51 Å, where Mo had 6 Se at 2.53 Å. At a charge of 0, with one unpaired electron and 33% of the atoms' spin on one Re, it has 6 Se at 2.51 Å, where Mo had 6 Se at 2.53 Å. At a charge of −1, it has 6 Se at 2.48 to 2.55 Å, where Mo had 6 Se at 2.53 Å.", "At a charge of 0 and −1 a carrier has a wide orbital, which in so small a cell gains up to 0.13 eV too much by exchange with itself, so it may be bound that much less.", "The remaining notes are on the crystal's structure and ground state.", "At its size, the gap in r²SCAN+rVV10 is typically 20 to 40% too narrow, by our tests, and can be under half the real one."]}, "run_times": {"this_property": ["Our DFT code, r²SCAN single point, 2 runs (3 atoms): 2 s (196 k-points) and 3 s (722 k-points) on 4 vCPUs (AMD EPYC).", "Our DFT code, r²SCAN single point with band energies, 4 runs (3 atoms): from 3 s (196 k-points, bands at 19 k-points) to 4 s (432 k-points, bands at 4 k-points) on 4 vCPUs (AMD EPYC), summing to 14 s.", "Our DFT code, HSE06 single point with band energies (3 atoms, 256 k-points, bands at 4 k-points): 20 s on 16 vCPUs (AMD EPYC).", "Our DFT code, r²SCAN DFPT Γ-point phonons, permittivity and Born charges with their ground state (3 atoms, 256 k-points, 256-point k-mesh for the density and further k-points of its own for the field's response): 13 s on 4 vCPUs (AMD EPYC).", "pydefect, finite-size charge corrections, 17 runs: 2 to 4 s each on 4 vCPUs (AMD EPYC), summing to 45 s.", "Our DFT code, HSE06 single point of the perfect supercell for the step to the valence-band top (48 atoms, 1 k-point): 12 s on 16 vCPUs (Intel Xeon).", "Our DFT code, HSE06 single point with band edges for the step to the valence-band top (3 atoms, 324 k-points): 8 s on 16 vCPUs (Intel Xeon).", "Its runs, timed or not, include those on the perfect crystal, and the semilocal search for the defect's structures."]}}